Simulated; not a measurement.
{"formula": "NbNiPt6", "space_group": "Fmmm", "property": "electric field gradients and quadrupole couplings", "method": {"name": "r²SCAN", "program": "our DFT code", "known_error": "These runs use our DFT code's usual PAW data, as the ground state did."}, "notes": ["The gradients are for atoms at rest. Vzz is the tensor's principal value of largest size. A coupling is the size of eQVzz/h, for the isotope's tabulated quadrupole moment Q (Stone, IAEA, INDC(NDS)-0833, 2021). A site's number counts its element's sites in the structure's order.", "Spin–orbit coupling is left out, which can move the gradients at and beside Pt. In our tests it moved some heavy elements' by next to nothing, and Bi's in Bi₂Se₃ by over half.", "The remaining notes are on the crystal's structure and ground state.", "r²SCAN can give a metal moments that are too large, or that the real one lacks, and can choose the wrong order."], "caution": "Some of these results are doubtful; see the notes after them.", "values": {"sites": {"Nb": {"Vzz_1e21_V_per_m2": 4.97, "asymmetry": 0.07, "isotope": "93Nb", "quadrupole_coupling_size_MHz": 38.4, "highest_NQR_line_MHz": 6.4}, "Ni": {"Vzz_1e21_V_per_m2": -4.14, "asymmetry": 0.29, "isotope": "61Ni", "quadrupole_coupling_size_MHz": 16.2, "highest_NQR_line_MHz": 8.22}, "Pt1": {"Vzz_1e21_V_per_m2": 7.98, "asymmetry": 0.48, "Vzz_axis": "along c (along its bonds to Nb and Ni)"}, "Pt2": {"Vzz_1e21_V_per_m2": 3.87, "asymmetry": 0.92}}}, "structure": {"cell": {"a": 5.519, "b": 7.815, "c": 11.125}, "sites": [["Nb", "4a", 0, 0, 0], ["Ni", "4b", 0, 0, 0.5], ["Pt", "8i", 0, 0, 0.2505], ["Pt", "16j", 0.25, 0.25, 0.1215]], "relaxed_in": "r²SCAN", "starting_structure": "a calculated one from the Alexandria database"}, "ground_state": {"method": "r²SCAN", "program": "our DFT code", "energy_above_hull_meV_per_atom": 67, "magnetic_order": "antiferromagnetic"}, "notes_on_the_results": {"notes": ["By Löwdin's projections in our DFT code, Pt1's d orbitals hold 9.00 electrons, and dxy + dx²−y² − (dxz + dyz)/2 − dz² is +0.01, with z along the axis of Vzz; Pt2's d orbitals hold 8.94 electrons, and dxy + dx²−y² − (dxz + dyz)/2 − dz² is +0.06, with z along the axis of Vzz. These counts move charge from anions to cations, so they compare only between sites with like neighbours, and to about 0.03 electron. A positive imbalance makes Vzz more positive, but uneven p orbitals, which aren't counted, often outweigh it.", "The gradient at Pt1 and Pt2 is what is left of large parts that cancel.", "The gradient at Ni is less sure than the known error says. In our repeats of gradients over 0.3 × 10²¹ V/m² that passed our other checks, our DFT code's and VASP's sizes differed by over a quarter at 17 of 48 sites of Ni, against 4% of the sites of most other elements.", "At Nb and Ni, a coarser mesh of k-points may change the gradient by up to a quarter, or by 0.04 × 10²¹ V/m² where it is small.", "We haven't compared a gradient at Pt1 and Pt2 with measurement, so the known error doesn't cover it.", "The gradients are those of the magnetic state, whose order, uneven filling of the orbitals or slight distortion can give a site a gradient or an asymmetry that the structure's symmetry forbids. Where it makes a site's atoms differ, the largest is given. Vzz runs from −3.81 to +3.87 at Pt2. An NQR line leaves out the hyperfine field of that order, which would split it.", "Where the asymmetry is near 1, Vzz's sign and axis say little."]}, "run_times": {"this_property": ["Our DFT code, r²SCAN single point with electric field gradients (32 atoms, 256 k-points, spin-polarised): 6.2 min on 16 vCPUs (Intel Xeon).", "Our DFT code, r²SCAN single point with electric field gradients on a coarser k-mesh as a check (32 atoms, 108 k-points, spin-polarised): 3.0 min on 16 vCPUs (Intel Xeon).", "Our DFT code, r²SCAN single point (32 atoms, 256 k-points, spin-polarised): 2.7 min on 16 vCPUs (AMD EPYC).", "Together these used 3.2 vCPU-hours."]}}